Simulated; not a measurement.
{"formula": "MnO", "space_group": "Fm-3m", "property": "the bulk modulus, at the volume where the RPA's energy is least", "method": {"name": "the RPA on the bulk modulus, starting from the crystal as relaxed in r²SCAN+U (U = 1.7 eV on Mn)", "program": "VASP 6.6.1; our DFT code", "by_quantity": ["bulk modulus: RPA"], "in_general": "Exact exchange plus correlation in the random-phase approximation (RPA), on r²SCAN's orbitals, at five volumes, without vibrations. The ground state's own method gives the curve's shape. Against measurements listed by Goldzak et al. (2022) and Levämäki et al. (2014), it missed on average by 2% for seven simple insulators, 4% for ten nonmagnetic transition metals and 7% for five soft metals. r²SCAN missed by 3, 8 and 6%. VASP gives the exchange and correlation energies, or our DFT code for a soft metal, and in a check the other repeats them. Our own scripts choose the cells, combine and extrapolate the runs, and fit the curve.", "caveats": ["The error is judged from the energies' scatter and their changes with the settings, and from the error of the volume, on which a modulus depends steeply. It leaves out the RPA's own error."]}, "notes": ["The error is judged from the energies' scatter and their changes with the settings, and from the error of the volume, on which a modulus depends steeply. It leaves out the RPA's own error. The calculations went as far as 125 k-points."], "values": {"bulk_modulus_by_the_RPA_in_GPa": 159}, "structure": {"cell": {"a": 4.442}, "sites": [["Mn", "4a", 0, 0, 0], ["O", "4b", 0.5, 0.5, 0.5]], "relaxed_in": "r²SCAN+U (U = 1.7 eV on Mn)", "starting_structure": "a measured one from the Crystallography Open Database"}, "notes_on_the_results": {"notes": ["VASP calculated the energy by the RPA, with exact exchange, on r²SCAN's orbitals, at 8.97, 9.91, 10.95, 12.10 and 13.38 Å³ per atom. The cell's shape changes as it does under a slight pressure in r²SCAN+U.", "Bulk modulus by the RPA: 159 ± 15 GPa, at zero pressure and without vibrations. That is at 11.00 Å³ per atom, where its energy is least.", "From the same cells r²SCAN+U gives 160 GPa, at its own 10.95 Å³ per atom. The two methods' own moduli differ by no more than the error, so this doesn't settle which is the larger.", "At those volumes the RPA's energy lies 265, 65, 0, 46 and 182 meV per atom above the lowest of them, and r²SCAN+U's figures are 254, 59, 0, 51 and 189.", "It was run with spin, in the magnetic order that it was relaxed in. r²SCAN's orbitals give it up to 4.2 μB on an atom at the smallest volume, and 4.4 at the largest.", "r²SCAN+U's curve is scaled and tilted to fit the RPA's energies, which scatter about it by 1.0 meV per atom. The symmetry is kept, so nothing here tests whether the crystal is stable."], "on_the_method": {"uncertainty_of_the_calculation": {"bulk modulus": "14 GPa"}}}, "run_times": {"this_calculation": ["Our DFT code, r²SCAN+U relaxation in a fixed cell, 7 runs (4 atoms, 864 k-points, spin-polarised, 1 step): 10 to 49 s each on 4 vCPUs (Intel Xeon), summing to 2.7 min."]}}